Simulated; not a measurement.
{"formula": "Ca5NbN4F2", "space_group": "Amm2", "property": "effective masses", "method": {"name": "r²SCAN without spin–orbit coupling or phonons, as the bare bands' conductivity masses, averaged over each edge's carriers at 300 K", "program": "The DFT code and BoltzTraP2 26.3.1", "known_error": "We have no test on magnets, whose masses depend strongly on the functional."}, "notes": ["A carrier's mass is the harmonic mean over directions.", "The distance to the next band is the least at one k-point, among the states within 0.1 eV of the edge.", "The moments are held in their order, which a real crystal may have lost at 300 K. Another order, even of nearly the same energy, can halve or double a heavy mass.", "The remaining notes are on the crystal's structure and ground state.", "r²SCAN can choose the wrong magnetic order, or give one to a crystal that really has none."], "structure": {"cell": {"a": 6.941, "b": 9.635, "c": 5.79}, "sites": [["Ca", "2a", 0, 0, 0], ["Ca", "8f", 0.2705, 0.1763, 0.4987], ["Nb", "2b", 0.5, 0, 0.0091], ["N", "4c", 0.2756, 0, 0.2111], ["N", "4e", 0.5, 0.1673, 0.8123], ["F", "4d", 0, 0.2225, 0.8185]], "relaxed_in": "r²SCAN", "starting_structure": "a calculated one from the Alexandria database"}, "values": {"electron_mass_mₑ": 1.0, "electron_masses_by_direction_mₑ": {"along c": 0.88, "along a": 0.94, "along b": 1.4}, "electron_density_of_states_mass_mₑ": 0.96, "effective_density_of_conduction_states_at_300_K_per_cm3": 2.4e+19, "distance_to_the_next_conduction_band_of_its_spin_eV": 0.48, "hole_mass_mₑ": 1.7, "hole_masses_by_direction_mₑ": {"along c": 0.96, "along b": 2.1, "along a": 4.1}, "hole_density_of_states_mass_mₑ": 1.6, "effective_density_of_valence_states_at_300_K_per_cm3": 5.2e+19, "distance_to_the_next_valence_band_of_its_spin_eV": 2.13}, "ground_state": {"method": "r²SCAN", "program": "dft", "energy_above_hull_meV_per_atom": 83, "magnetic_order": "antiferromagnetic"}, "notes_on_the_results": {"notes": ["The magnetic cell is twice as large as the crystal's primitive cell. That folds the bands, so the next band can be the same one, brought from another wavevector.", "The remaining notes are on the crystal's structure and ground state.", "Each spin is spread over several atoms or lies between them. The spin density's absolute value adds up to 0.94 μB per formula unit, and the moments within atomic spheres, without their signs, to 0.19. The state that counts as parallel spins has a net moment of 1.00 μB per formula unit."]}, "run_times": {"this_property": ["r²SCAN single point with band energies (24 atoms, 96 k-points, bands at 30 k-points, spin-polarised): 3.7 min on 4 vCPUs (Intel Xeon).", "r²SCAN single point with band energies, 4 runs (24 atoms, 96 k-points, spin-polarised): from 98 s (bands at 320 k-points) to 6.8 min (bands at 182 k-points) on 16 vCPUs (Intel Xeon), summing to 15 min.", "BoltzTraP2, band interpolation and Boltzmann transport (24 atoms, 6 bands, 380 irreducible k-points): 5 s on 4 vCPUs (AMD EPYC).", "Together these used 4.2 vCPU-hours."]}}